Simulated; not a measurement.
{"formula": "Ba2ZnTeO6", "space_group": "R-3m", "property": "electric field gradients and quadrupole couplings", "method": {"name": "r²SCAN", "program": "dft", "known_error": "In our tests on 74 crystals, 83 quadrupole couplings of various elements lay typically 10% from the measured ones, and within 25% four times in five, though small ones can be far off."}, "notes": ["The gradients are for atoms at rest. Vzz is the tensor's principal value of largest size. A coupling is the size of eQVzz/h, for the isotope's tabulated quadrupole moment Q (Stone, IAEA, INDC(NDS)-0833, 2021). A site's number counts its element's sites in the structure's order.", "Spin–orbit coupling is left out, which can move the gradients at and beside Te. In our tests it moved some heavy elements' by next to nothing, and Bi's in Bi₂Se₃ by over half.", "The remaining notes are on the crystal's structure and ground state.", "The gap in r²SCAN is typically 20 to 30% too narrow, by our tests."], "values": {"sites": {"Ba1": {"Vzz_1e21_V_per_m2": 1.49, "asymmetry": 0.0, "isotope": "137Ba", "quadrupole_coupling_size_MHz": 8.5, "highest_NQR_line_MHz": 4.25}, "Ba2": {"Vzz_1e21_V_per_m2": 3.91, "asymmetry": 0.0, "isotope": "137Ba", "quadrupole_coupling_size_MHz": 22.3, "highest_NQR_line_MHz": 11.2}, "Zn": {"Vzz_1e21_V_per_m2": 1.01, "asymmetry": 0.0, "Vzz_axis": "along c", "isotope": "67Zn", "quadrupole_coupling_size_MHz": 2.99, "highest_NQR_line_MHz": 0.896}, "Te1": {"Vzz_1e21_V_per_m2": 0.95, "asymmetry": 0.0}, "Te2": {"Vzz_1e21_V_per_m2": -1.19, "asymmetry": 0.0}, "O1": {"Vzz_1e21_V_per_m2": 9.42, "asymmetry": 0.37, "isotope": "17O", "quadrupole_coupling_size_MHz": 5.83, "highest_NQR_line_MHz": 1.71}, "O2": {"Vzz_1e21_V_per_m2": 12.6, "asymmetry": 0.01, "isotope": "17O", "quadrupole_coupling_size_MHz": 7.82, "highest_NQR_line_MHz": 2.35}}}, "structure": {"cell": {"a": 5.836, "c": 28.713}, "sites": [["Ba", "6c", 0, 0, 0.1276], ["Ba", "6c", 0, 0, 0.2812], ["Zn", "6c", 0, 0, 0.4032], ["Te", "3a", 0, 0, 0], ["Te", "3b", 0, 0, 0.5], ["O", "18h", 0.1531, 0.8469, 0.4598], ["O", "18h", 0.1552, 0.8448, 0.0391]], "relaxed_in": "r²SCAN", "starting_structure": "a calculated one from the Materials Cloud three-dimensional crystals database, as copied in the data set Massive Atomic Diversity"}, "ground_state": {"method": "r²SCAN", "program": "dft", "energy_above_hull_meV_per_atom": 0, "magnetic_order": "none"}, "run_times": {"this_property": ["r²SCAN single point with electric field gradients (20 atoms, 196 k-points): 16 s on 4 vCPUs (AMD EPYC)."]}}